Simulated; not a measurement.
{"formula": "Ca3Zn2In", "space_group": "P4/mmm", "property": "electric field gradients and quadrupole couplings", "method": {"name": "r²SCAN", "program": "dft", "known_error": "In our tests on 74 crystals, 83 quadrupole couplings of various elements lay typically 10% from the measured ones, and within 25% four times in five, though small ones can be far off."}, "notes": ["The gradients are for atoms at rest. Vzz is the tensor's principal value of largest size. A coupling is the size of eQVzz/h, for the isotope's tabulated quadrupole moment Q (Stone, IAEA, INDC(NDS)-0833, 2021). A site's number counts its element's sites in the structure's order.", "Spin–orbit coupling is left out, which can move the gradients at and beside In. In our tests it moved some heavy elements' by next to nothing, and Bi's in Bi₂Se₃ by over half."], "caution": "Some of these results are doubtful; see the notes after them.", "values": {"sites": {"Ca1": {"Vzz_1e21_V_per_m2": -0.34, "asymmetry": 0.0, "isotope": "43Ca", "quadrupole_coupling_size_MHz": 0.334, "highest_NQR_line_MHz": 0.072}, "Ca2": {"Vzz_1e21_V_per_m2": 0.04, "asymmetry": 0.0, "isotope": "43Ca", "quadrupole_coupling_size_MHz": 0.04, "highest_NQR_line_MHz": 0.009}, "Zn": {"Vzz_1e21_V_per_m2": 1.49, "asymmetry": 0.0, "isotope": "67Zn", "quadrupole_coupling_size_MHz": 4.4, "highest_NQR_line_MHz": 1.32}, "In": {"Vzz_1e21_V_per_m2": -6.84, "asymmetry": 0.0, "Vzz_axis": "along c", "isotope": "115In", "quadrupole_coupling_size_MHz": 128, "highest_NQR_line_MHz": 21.3}}}, "structure": {"cell": {"a": 3.689, "c": 11.327}, "sites": [["Ca", "1a", 0, 0, 0], ["Ca", "2g", 0, 0, 0.3181], ["Zn", "2h", 0.5, 0.5, 0.1609], ["In", "1d", 0.5, 0.5, 0.5]], "relaxed_in": "r²SCAN", "starting_structure": "a calculated one from the Alexandria database"}, "ground_state": {"method": "r²SCAN", "program": "dft", "energy_above_hull_meV_per_atom": 41, "magnetic_order": "none"}, "notes_on_the_results": {"notes": ["By Löwdin's projections, In's p orbital along the axis of Vzz holds 1.03 electrons, and the two across it 0.76 each on average. These counts move charge from anions to cations, so they compare only between sites with like neighbours, and to about 0.03 electron. In our tests such counts followed large changes of a gradient, but not always those of about 10%.", "At Ca1, Ca2 and Zn, a coarser mesh of k-points may change the gradient by up to a quarter, or by 0.04 × 10²¹ V/m² where it is small."]}, "run_times": {"this_property": ["r²SCAN single point with electric field gradients (6 atoms, 2,420 k-points): 11 s on 16 vCPUs (AMD EPYC).", "r²SCAN single point with electric field gradients (6 atoms, 1,152 k-points): 13 s on 4 vCPUs (AMD EPYC).", "r²SCAN single point (6 atoms, 588 k-points): 12 s on 4 vCPUs (AMD EPYC).", "Together these used 4.6 vCPU-minutes."]}}